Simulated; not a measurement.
{"material": "amorphous Si₇₁N₁₈H₁₁ at 2.318 g/cm³", "family": "covalent amorphous films", "design": {"base": "Si", "second": "H", "second_percent": 11, "third": "N", "third_percent": 18, "fourth": null, "fourth_percent": 0, "packing": 95}, "nominal_atomic_percent": {"H": 11.0, "N": 18.0, "Si": 71.0}, "method": "One cell of this glass, which learned potentials quenched from the melt and DFT then relaxed. One cell's values scatter about the glass's. Springs hindered gas molecules from forming while it was hot, and where there is Si they also hinder any O from bonding to C or H. The density is an input. So fast a quench leaves far more dangling bonds than a real film has, and the composition may really crystallise or unmix. VASP then calculated the cells in r²SCAN+rVV10 at one k-point, without spin. A cell counts as relaxed if no force is over 0.15 eV/Å. A learned potential proposes how the ions follow a strain or a field, and directions in which it slides are pinned. That can leave one cell's modulus a fifth too high. The moduli are Voigt's averages, an upper bound. Neighbours are counted within 0.4 Å of the sum of their covalent radii but not across four-membered rings, and their means are over the atoms other than hydrogen. The mean bond length averages each kind of bond's median, and leaves out bonds to hydrogen. The formation energy is from the elements' crystals and molecules, whose runs had their own cutoff and k-meshes, with no correction. The electrons' responses are plain r²SCAN's. The spectrum is of independent electrons on a finer mesh, with the empty bands raised by HSE06's shift. The index is at 633 nm, from ε∞ in a finite field, with that spectrum's dispersion. A defect's absorption can pull a cell's index below √ε∞.", "check_against_measurements": {"summary": "Against measurements on deposited films, at their measured densities, this method's mean error, and its root-mean-square error in a change, were: Young's modulus 15% high and 31% (9 cases, and 4 with no value); index 31% high and 76% (10 cases, and 7 with no value); dielectric constant κ 4% low and 23% (13 cases, and 1 with no value). Over amorphous materials of all sorts, they were 1% high and 2% for 50 bond lengths, and 1% high and 13% for 53 coordination numbers. The index did no better than predicting no change. No formation energy or thermal conductivity was compared.", "properties": {"Young's modulus": {"bar": "missed, with an error in a change of 31%, against a bar of 22% and 143% for predicting no change", "least_change_taken_as_resolved": "37%"}, "dielectric constant κ": {"bar": "missed, with an error in a change of 23%, against a bar of 15% and 40% for predicting no change", "least_change_taken_as_resolved": "27%"}, "mean bond length": {"bar": "missed, with an error in a change of 2.7% among films, against a bar of 2% and 22% for predicting no change", "least_change_taken_as_resolved": "4%"}, "mean coordination number": {"bar": "missed, with an error in a change of 13% (15% among films), against a bar of 10% and 69% for predicting no change", "least_change_taken_as_resolved": "17%"}}, "failed": {"refractive index": "an error in a change of 76%, against a bar of 3.5% and 18% for predicting no change"}}, "doubts": ["Its gap in r²SCAN is under 0.25 eV on the spectrum's finer mesh, and defect levels often inflate such a cell's ε∞, which here is 11.0."], "atoms_in_the_cell": {"H": 12, "N": 20, "Si": 78}, "density_g_per_cm3": 2.318, "youngs_modulus_gpa": 119.727, "mean_coordination": 3.755, "mean_bond_length_angstrom": 2.168, "formation_energy_ev_per_atom": -0.134, "pressure_gpa": -1.585, "static_dielectric_constant": 13.593, "refractive_index": 3.573, "bulk_modulus_gpa": 74.196, "shear_modulus_gpa": 48.628, "electronic_dielectric_constant": 11.005, "hse06_gap_between_levels_at_gamma_ev": 0.809, "failures": [], "structure_from_the_learned_potential": {"cubic_cell_side_angstrom": 12.116, "positions_angstrom": {"H": [[9.056, 0.711, 8.461], [9.748, 7.768, 7.32], [8.909, 10.675, 6.361], [9.734, 2.89, 7.731], [9.713, 0.516, 4.821], [9.774, 9.276, 9.261], [8.803, 8.583, 5.478], [11.13, 9.215, 5.633], [11.551, 10.132, 9.027], [8.084, 11.573, 10.397], [2.236, 8.641, 0.416], [0.442, 5.169, 10.028]], "N": [[10.798, 4.865, 3.279], [11.246, 5.737, 7.863], [10.389, 7.529, 3.702], [9.54, 5.636, 5.705], [11.114, 6.734, 1.056], [8.341, 5.922, 8.344], [8.975, 3.116, 12.048], [10.214, 4.28, 9.928], [3.265, 8.799, 8.151], [1.878, 6.294, 7.56], [7.944, 5.635, 11.076], [2.121, 8.486, 5.652], [0.133, 6.437, 5.314], [4.496, 10.144, 5.798], [7.516, 3.442, 9.482], [0.848, 3.862, 6.45], [0.695, 0.409, 0.5], [10.98, 7.157, 10.414], [7.392, 3.955, 6.635], [9.746, 9.268, 1.633]], "Si": [[1.413, 0.649, 2.08], [4.239, 2.014, 8.223], [9.928, 7.569, 2.034], [7.518, 10.784, 6.893], [0.086, 1.869, 11.824], [2.723, 6.417, 3.153], [2.488, 3.216, 9.17], [6.529, 8.832, 7.656], [10.735, 6.05, 4.513], [0.507, 5.574, 6.79], [5.132, 3.902, 2.946], [7.468, 2.265, 6.176], [8.655, 4.101, 10.665], [3.326, 1.56, 5.97], [12.061, 7.316, 11.782], [0.866, 9.228, 0.573], [7.646, 0.725, 7.985], [2.935, 9.955, 5.089], [0.016, 11.434, 9.446], [9.114, 1.837, 4.465], [2.962, 4.756, 0.002], [0.695, 2.711, 7.826], [6.621, 10.023, 0.706], [1.3, 0.3, 7.743], [5.166, 4.14, 0.555], [9.702, 6.297, 7.294], [9.606, 8.296, 10.355], [5.0, 11.764, 0.082], [5.328, 1.573, 3.01], [9.07, 11.989, 11.45], [3.715, 4.911, 4.588], [10.669, 2.899, 8.885], [5.907, 10.999, 5.138], [3.766, 12.115, 2.055], [2.035, 3.375, 5.208], [10.748, 0.977, 10.209], [6.378, 2.085, 9.437], [8.996, 9.764, 0.123], [7.852, 6.386, 2.197], [8.006, 1.728, 0.386], [7.066, 10.197, 3.095], [0.063, 11.519, 3.58], [1.625, 11.852, 5.514], [4.625, 6.3, 6.263], [1.055, 2.783, 3.096], [1.17, 11.234, 11.525], [3.391, 10.924, 10.703], [4.466, 9.981, 7.537], [2.836, 7.609, 6.955], [10.776, 3.09, 3.238], [5.508, 1.207, 5.226], [5.769, 7.748, 9.657], [7.19, 4.59, 8.222], [9.576, 10.439, 3.003], [7.848, 5.183, 5.452], [3.524, 11.943, 8.593], [5.783, 1.877, 11.712], [7.657, 1.962, 2.667], [5.532, 7.943, 0.138], [6.764, 5.897, 0.232], [7.918, 6.841, 9.81], [3.498, 8.622, 9.913], [6.511, 7.916, 3.433], [7.432, 4.34, 3.298], [1.205, 7.607, 4.463], [2.729, 5.499, 8.91], [11.239, 5.629, 9.59], [11.454, 5.147, 1.644], [5.078, 5.724, 8.505], [10.016, 8.914, 4.688], [1.626, 4.786, 1.889], [2.268, 6.693, 10.877], [6.605, 7.262, 5.709], [10.526, 3.149, 0.821], [2.279, 2.682, 11.371], [4.393, 7.905, 2.277], [3.268, 9.913, 2.817], [0.921, 9.452, 2.897]]}}, "structure_relaxed_by_dft": {"cubic_cell_side_angstrom": 12.116, "positions_angstrom": {"H": [[9.067, 0.694, 8.475], [9.745, 7.78, 7.321], [8.976, 10.682, 6.403], [9.749, 2.866, 7.659], [9.736, 0.547, 4.891], [9.824, 9.293, 9.271], [8.76, 8.585, 5.49], [11.08, 9.195, 5.683], [11.609, 10.106, 9.02], [8.05, 11.569, 10.368], [2.311, 8.629, 0.445], [0.463, 5.138, 10.015]], "N": [[10.76, 4.898, 3.245], [11.243, 5.736, 7.845], [10.348, 7.541, 3.701], [9.529, 5.643, 5.696], [11.123, 6.768, 1.051], [8.328, 5.923, 8.328], [8.983, 3.109, 12.038], [10.209, 4.258, 9.884], [3.281, 8.791, 8.186], [1.869, 6.299, 7.566], [7.942, 5.608, 11.056], [2.104, 8.514, 5.69], [0.127, 6.439, 5.298], [4.504, 10.122, 5.809], [7.524, 3.418, 9.452], [0.858, 3.864, 6.46], [0.678, 0.408, 0.491], [10.999, 7.135, 10.398], [7.364, 3.965, 6.612], [9.771, 9.302, 1.64]], "Si": [[1.411, 0.678, 2.071], [4.222, 2.03, 8.22], [9.934, 7.596, 2.023], [7.566, 10.779, 6.894], [0.105, 1.889, 11.801], [2.726, 6.415, 3.19], [2.477, 3.202, 9.207], [6.542, 8.866, 7.669], [10.723, 6.056, 4.501], [0.507, 5.575, 6.779], [5.127, 3.876, 2.961], [7.453, 2.263, 6.171], [8.661, 4.069, 10.641], [3.308, 1.548, 5.975], [12.068, 7.342, 11.766], [0.919, 9.206, 0.58], [7.665, 0.729, 7.972], [2.939, 9.959, 5.09], [0.019, 11.424, 9.464], [9.123, 1.851, 4.478], [2.937, 4.752, 0.041], [0.699, 2.717, 7.846], [6.647, 10.073, 0.699], [1.269, 0.311, 7.745], [5.128, 4.119, 0.558], [9.702, 6.304, 7.287], [9.639, 8.286, 10.343], [4.982, 11.773, 0.077], [5.334, 1.55, 3.016], [9.045, 11.999, 11.419], [3.724, 4.898, 4.613], [10.658, 2.878, 8.841], [5.919, 11.0, 5.157], [3.74, 0.008, 2.056], [2.041, 3.375, 5.219], [10.741, 0.983, 10.201], [6.364, 2.063, 9.4], [9.018, 9.782, 0.116], [7.842, 6.424, 2.154], [7.998, 1.726, 0.383], [7.084, 10.227, 3.101], [0.072, 11.494, 3.553], [1.602, 11.83, 5.529], [4.61, 6.305, 6.284], [1.055, 2.797, 3.102], [1.157, 11.216, 11.543], [3.369, 10.937, 10.706], [4.461, 10.005, 7.56], [2.834, 7.615, 6.967], [10.758, 3.115, 3.193], [5.487, 1.192, 5.235], [5.809, 7.713, 9.629], [7.17, 4.59, 8.212], [9.625, 10.459, 3.03], [7.842, 5.188, 5.424], [3.527, 11.956, 8.603], [5.77, 1.889, 11.689], [7.659, 1.959, 2.663], [5.642, 7.924, 0.215], [6.762, 5.84, 0.204], [7.952, 6.829, 9.805], [3.454, 8.62, 9.947], [6.506, 7.947, 3.43], [7.42, 4.358, 3.261], [1.216, 7.61, 4.481], [2.707, 5.49, 8.927], [11.255, 5.603, 9.568], [11.459, 5.171, 1.624], [5.069, 5.709, 8.523], [9.981, 8.918, 4.713], [1.62, 4.806, 1.918], [2.239, 6.67, 10.899], [6.581, 7.257, 5.708], [10.556, 3.156, 0.784], [2.305, 2.646, 11.418], [4.352, 7.931, 2.278], [3.235, 9.927, 2.818], [0.888, 9.404, 2.896]]}}, "run_times": ["melt and quenches on learned NEPs in LAMMPS, and an anneal on PET-MAD-S 1.6, 6 runs (105 to 110 atoms): 2,527 to 6,731 s each on 4 vCPUs (AMD EPYC, Intel Xeon).", "r²SCAN+rVV10 relaxation in VASP, 6 runs (105 to 110 atoms): 352 to 1,519 s each on 16 vCPUs (AMD EPYC, Intel Xeon).", "r²SCAN response to a field in VASP, 3 runs (105 to 110 atoms): 828 to 2,725 s each on 16 vCPUs (AMD EPYC, Intel Xeon).", "r²SCAN+rVV10 force constants in VASP, 3 runs (105 to 110 atoms): 599 to 1,226 s each on 16 vCPUs (AMD EPYC, Intel Xeon).", "r²SCAN+rVV10 elastic constants in VASP, 6 runs (105 to 110 atoms): 981 to 1,305 s each on 16 vCPUs (AMD EPYC, Intel Xeon).", "HSE06 levels in VASP, 4 runs (105 to 110 atoms): 115 to 162 s each on 16 vCPUs (AMD EPYC, Intel Xeon).", "r²SCAN optical spectrum in VASP, 4 runs (105 to 110 atoms): 547 to 886 s each on 16 vCPUs (AMD EPYC, Intel Xeon).", "r²SCAN response to a field in VASP, with no result: 92 s on 16 vCPUs (AMD EPYC)."]}